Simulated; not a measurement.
{"property": "formation energy and charge levels of a defect in a 2D semiconductor or insulator", "host": "monolayer SnO (litharge type)", "formula": "SnO", "defect": "In on a site of Sn beside a vacancy on a site of O", "symbol": "In_Sn–v_O", "series": ["Atoms on a site of Sn, beside a vacancy on a site of O, in monolayer SnO, with what is put in changing", "Monolayers with In on the site of a cation beside a vacancy on the site of an anion, with the host changing"], "method": "Plane-wave PAW DFT in our DFT code, on a free-standing monolayer that repeats only in its plane, with no symmetry and no vibrations. r²SCAN+rVV10 made 62 rough relaxations in a cell of 64 sites at one k-point, from different sites, remade bonds, random moves and net spins, and from the lowest neutral shapes among 120 relaxations in a learned potential. The search had no starts from the learned potential PET-MAD. In 3,051 other cases its starts gave a neutral form over 0.1 eV (4% of a typical gap) below the other first starts' in 1.0%, and such a form of another defect in 2.4%. That test covered only neutral states. r²SCAN+rVV10 relaxed the lowest few at each charge in the main cell of 100 sites at Γ, and HSE06, which has no dispersion here, relaxed the lowest few of those, and each charge's shape at the next. r²SCAN+rVV10 also tried HSE06's lowest. rev-vdW-DF2 relaxed only r²SCAN+rVV10's lowest, or failing that HSE06's. Each of these three functionals has its own lattice, which is held. Forces were brought under 0.025 eV/Å. The charges from −2 to +2 were tried. The screened hybrid is a single point on HSE06's structure. It is r²SCAN with a share of exact exchange that follows the sheet's calculated screening, from 21% at short range to 100% at long range. Spin–orbit coupling is only in the values that name it, which are single points with any moment along the normal. Each listed charge's lowest state in the main cell was tested by our DFT code's search for lower electronic states. A charged cell is corrected to a lone defect by our own form of the dielectric-slab correction (after Komsa and others, Phys. Rev. X 4, 031044), with r²SCAN+rVV10's static polarisabilities and the far atoms' potentials.", "lab_check_and_known_error": "This kind missed its lab check for levels, sites and ionisation energies, and passed it for the type of doping. The levels were measured by tunnelling in Mo and W dichalcogenides on substrates, while these sheets are free, and are themselves uncertain by 0.1 to 0.35 eV. With spin–orbit shifts added, HSE06's one-electron levels missed 21 measured depths by 0.30 eV on average (14% of the gap, against a mark of 10%), mostly by being shallower, and ordered 87% of clearly different pairs rightly. Its charge transition levels missed 12 by 0.29 eV (15%), the screened hybrid's by 0.27 (14%), and both ordered only 55% rightly. HSE06 had the measured type of doping in 24 of 26 cases, and the site, shape or spin in 10 of 14, some of them measured on thicker crystals, and two hosts' ionisation energies missed by 3% on average. Before doubtful measurements were set aside those were 25 of 29, 10 of 15 and, for three hosts, 6%. No formation energy was checked against a measurement. In r²SCAN+rVV10, and mostly in Mo and W dichalcogenides, a cell about twice as large moved formation energies and levels by 0.02 eV on average (under 1% of the mean energy or gap), though a shallow carrier's can move by 0.2. In that functional VASP repeated 49 formation energies to 0.02 eV on average (0.7% of their mean size), and 99 levels to under 0.01 eV (0.3% of the gap). In 59 cases from across this kind, a search with three times the starts found an HSE06 state that was over 0.1 eV lower (4% of a typical gap) at 10 of 195 charges, by up to 0.85 eV, though at none in a Mo or W dichalcogenide.", "definitions": "A defect counts as named while its guests stay near their sites and no other atom leaves its own by most of a bond. Other defects of the same atoms, such as swaps, weren't searched in full. Charge transition levels are thermodynamic, between the lowest shapes and spins found at each charge, and include the weakly screened energy of charging a sheet in vacuum. Of the band gaps, only the screened hybrid's and G₀W₀'s have that energy too, so a level just beyond another method's edge (a negative depth) can be inside a free sheet's gap. The screened hybrid's depths can be a few tenths of an eV too large, as its gap is mostly wider than G₀W₀'s and lacks spin–orbit coupling. A substrate or a dielectric would narrow the gap, and make donors and acceptors shallower. A carrier spreads over the cell if its mean weight on the outer half of the atoms is over 60% of that on all. A charge that is only such a carrier isn't counted, and a method that doesn't hold a charge has no value for its levels. A defect that is positive at mid-gap acts as a donor, and one that is negative as an acceptor, while a neutral one may still be a deep trap. There two charges are given where a level lies within 0.1 eV, and a neutral defect's spread carrier counts as given up. The screening length is 2π times the in-plane polarisability. One-electron levels are Kohn–Sham eigenvalues above that method's valence band, aligned by the far atoms with no charge correction. They're among the ten bands on either side of the last filled one, less those that spread over the cell. Without spin or spin–orbit coupling each holds two electrons. HSE06's solid reservoirs have r²SCAN+rVV10's cells, which are scaled to its own minimum unless they hold layers, chains or molecules. In a limit that is rich in one of the host's elements, the monolayer sets the other's, and no further compound is considered. A method in which the monolayer is unstable against its elements has no such limits. Heights count from the bent sheet, and nearest atoms are in Å from the defect's middle, with z along the normal. Moments are Hirshfeld's. A small v is a vacancy.", "notes": ["The defects' structures include a slight distortion of the whole sheet.", "In the screened hybrid the charge +2 isn't listed as stable, since it's the lowest only at Fermi levels where the perfect sheet itself traps carriers, or within 0.05 eV of those.", "In HSE06 and the screened hybrid the charge -2 isn't listed as stable, since it's the lowest only at Fermi levels where the perfect sheet itself traps carriers, or within 0.05 eV of those."], "host_values": {"lattice_constants_Å": {"HSE06": [3.778], "r²SCAN+rVV10": [3.755], "rev-vdW-DF2": [3.815]}, "bonds_in_HSE06_Å": {"Sn–O": [2.22]}, "band_gap_eV": {"HSE06": 3.99, "screened hybrid": 5.62, "r²SCAN+rVV10": 3.42, "rev-vdW-DF2": 3.05, "r²SCAN+rVV10 with spin–orbit coupling": 3.41, "G₀W₀ from r²SCAN, on HSE06's structure": 5.5}, "valence_band_from_the_vacuum_eV": {"HSE06": -6.1, "screened hybrid": -7.05, "r²SCAN+rVV10": -5.85, "rev-vdW-DF2": -5.58, "r²SCAN+rVV10 with spin–orbit coupling": -5.86}, "static_screening_length_in_r²SCAN+rVV10_Å": 35.6, "carriers_trapped_by_the_perfect_sheet": {"about": "In the same cells and methods, the sheet with no defect was searched for a pair of holes or of electrons that traps itself, from joined atoms and broken bonds, and in HSE06 for a single carrier, from a few distortions. A positive depth means that they are lower trapped than in the band, and a negative one that the state is metastable. No barrier to trapping was calculated, and none of this was checked against a measurement.", "states": [{"carriers": "an electron", "structure_in_HSE06": "Of the host's atoms, these have drawn apart: O–Sn from 2.22 to 3.40 Å (×2). The sheet bends by 0.2 Å across the cell. The largest moment is 0.62 μB, on Sn.", "transition": "(0/-1)", "below_the_conduction_band_eV": {"HSE06": 0.28, "screened hybrid": 0.99}}, {"carriers": "two electrons", "structure_in_HSE06": "Of the host's atoms, these have drawn together: Sn–Sn from 3.78 to 2.96 Å. Of the host's atoms, these have drawn apart: O–Sn from 2.22 to 3.37 Å (×2) and O–Sn from 2.22 to 3.41 Å (×2). The sheet bends by 0.2 Å across the cell.", "transition": "(0/-2)", "below_the_conduction_band_eV": {"HSE06": 0.14, "screened hybrid": 0.84, "r²SCAN+rVV10": -0.21}}, {"carriers": "a hole", "structure_in_HSE06": "No bond is made or broken. The largest moment is 0.52 μB, on Sn.", "transition": "(+1/0)", "above_the_valence_band_eV": {"HSE06": 0.01, "screened hybrid": 0.78}}, {"carriers": "two holes", "structure_in_HSE06": "One O lies 0.25 Å from the sheet's middle plane, with 1 O at 1.45 Å and 2 Sn at 2.18 and 2.20 Å. A site of O is empty, and around it Sn–Sn is 3.74, 3.85, 3.89, 4.02, 4.16 and 4.33 Å, against 3.54 and 3.78 Å in the perfect sheet. Of the host's atoms, these have drawn apart: O–Sn from 2.22 to 2.68 Å and O–Sn from 2.22 to 2.90 Å. The sheet bends by 0.3 Å across the cell.", "transition": "(+2/0)", "above_the_valence_band_eV": {"HSE06": -1.02, "screened hybrid": -0.39, "r²SCAN+rVV10": -1.55}}]}, "formation_energy_eV_per_formula_unit": {"HSE06": -2.35, "r²SCAN+rVV10": -2.63, "rev-vdW-DF2": -2.62}}, "formation_energy_when_neutral_eV": {"from solid In (I4/mmm), α-Sn and O₂ gas": {"HSE06": 3.99, "r²SCAN+rVV10": 4.34, "rev-vdW-DF2": 4.16}, "on the two limits": "They are lower bounds, since a guest's own compounds with the host's elements may form first, which can raise them by several eV.", "Sn-rich, with In from solid In (I4/mmm)": {"HSE06": 1.64, "r²SCAN+rVV10": 1.71, "rev-vdW-DF2": 1.53}, "O-rich, with In from solid In (I4/mmm)": {"HSE06": 1.64, "r²SCAN+rVV10": 1.71, "rev-vdW-DF2": 1.53}}, "energy_to_part_it_into_its_two_neutral_defects_eV": {"HSE06": 0.83, "r²SCAN+rVV10": 0.81, "rev-vdW-DF2": 0.9}, "charge_with_the_Fermi_level_at_mid_gap": {"HSE06": "+1", "screened hybrid": "+1 or 0", "r²SCAN+rVV10": "+1 or 0", "rev-vdW-DF2": "+1"}, "charges_stable_within_the_gap": {"HSE06": [1, 0, -1], "screened hybrid": [1, 0, -1]}, "charge_transition_levels": [{"transition": "(+2/+1)", "from_the_vacuum_eV": {"HSE06": -6.39, "screened hybrid": -6.48, "r²SCAN+rVV10": -6.51, "rev-vdW-DF2": -6.46, "r²SCAN+rVV10 with spin–orbit coupling": -6.51}, "above_the_valence_band_eV": {"HSE06": -0.29, "screened hybrid": 0.57, "r²SCAN+rVV10": -0.66, "rev-vdW-DF2": -0.88, "r²SCAN+rVV10 with spin–orbit coupling": -0.65}, "below_the_conduction_band_eV": {"HSE06": 4.28, "screened hybrid": 5.05, "r²SCAN+rVV10": 4.07, "rev-vdW-DF2": 3.92, "r²SCAN+rVV10 with spin–orbit coupling": 4.06}, "notes_on_the_results": {"caution": ["In HSE06 and the screened hybrid the perfect sheet's own level for trapped holes is deeper than this one or within 0.2 eV of it, so in this step the defect holds them little better, if at all."]}}, {"transition": "(+1/0)", "from_the_vacuum_eV": {"HSE06": -3.97, "screened hybrid": -4.17, "r²SCAN+rVV10": -4.15, "rev-vdW-DF2": -3.94, "r²SCAN+rVV10 with spin–orbit coupling": -4.16}, "above_the_valence_band_eV": {"HSE06": 2.13, "screened hybrid": 2.89, "r²SCAN+rVV10": 1.71, "rev-vdW-DF2": 1.65, "r²SCAN+rVV10 with spin–orbit coupling": 1.7}, "below_the_conduction_band_eV": {"HSE06": 1.86, "screened hybrid": 2.73, "r²SCAN+rVV10": 1.71, "rev-vdW-DF2": 1.4, "r²SCAN+rVV10 with spin–orbit coupling": 1.71}}, {"transition": "(0/-1)", "from_the_vacuum_eV": {"HSE06": -3.57, "screened hybrid": -3.68, "r²SCAN+rVV10": -3.64, "rev-vdW-DF2": -3.58, "r²SCAN+rVV10 with spin–orbit coupling": -3.66}, "above_the_valence_band_eV": {"HSE06": 2.53, "screened hybrid": 3.37, "r²SCAN+rVV10": 2.21, "rev-vdW-DF2": 2.0, "r²SCAN+rVV10 with spin–orbit coupling": 2.2}, "below_the_conduction_band_eV": {"HSE06": 1.46, "screened hybrid": 2.25, "r²SCAN+rVV10": 1.2, "rev-vdW-DF2": 1.05, "r²SCAN+rVV10 with spin–orbit coupling": 1.21}}, {"transition": "(-1/-2)", "from_the_vacuum_eV": {"HSE06": -2.13, "screened hybrid": -2.27, "r²SCAN+rVV10": -2.11, "rev-vdW-DF2": -1.96, "r²SCAN+rVV10 with spin–orbit coupling": -2.14}, "above_the_valence_band_eV": {"HSE06": 3.97, "screened hybrid": 4.79, "r²SCAN+rVV10": 3.75, "rev-vdW-DF2": 3.62, "r²SCAN+rVV10 with spin–orbit coupling": 3.72}, "below_the_conduction_band_eV": {"HSE06": 0.02, "screened hybrid": 0.83, "r²SCAN+rVV10": -0.33, "rev-vdW-DF2": -0.58, "r²SCAN+rVV10 with spin–orbit coupling": -0.31}, "notes_on_the_results": {"caution": ["In HSE06 and the screened hybrid the perfect sheet's own level for trapped electrons is deeper than this one or within 0.2 eV of it, so in this step the defect holds them little better, if at all."]}}], "agreement_of_the_methods": "HSE06, r²SCAN+rVV10 and rev-vdW-DF2 agree on the sign of the formation energy from the elements, and span 0.35 eV, or 8% of the largest. HSE06, screened hybrid, r²SCAN+rVV10 and rev-vdW-DF2 agree on its charge at mid-gap, though a level lies close to there. From the vacuum, the 4 functionals' (+2/+1) levels span 0.12 eV, or 3% of HSE06's gap. From the vacuum, the 4 functionals' (+1/0) levels span 0.23 eV, or 6% of HSE06's gap. From the vacuum, the 4 functionals' (0/-1) levels span 0.11 eV, or 3% of HSE06's gap. From the vacuum, the 4 functionals' (-1/-2) levels span 0.31 eV, or 8% of HSE06's gap.", "states": [{"charge": 2, "method": "HSE06", "net_spin_μB": 1, "structure": "One In lies 0.16 Å sideways from a site of Sn, with 3 O at 2.12 (×2) and 2.13 Å. A site of O is empty, and around it Sn–Sn is 3.83, 3.86 and 4.13 Å, against 3.54 and 3.78 Å in the perfect sheet. The two sites are 2.22 Å apart. Of the host's atoms, these have drawn apart: O–Sn from 2.22 to 2.70 Å.", "largest_moments_μB": ["In 0.62", "O 0.08", "O 0.08", "O 0.06"], "Bader_charges_e": ["In +1.27"], "one_electron_levels_in_the_gap_eV": {"HSE06": ["3.30: up, empty, 70% on Sn, 29% on O", "3.38: up, empty, 51% on Sn, 30% on O, 20% on In", "3.81: up, empty, 70% on Sn, 29% on O", "3.87 (×2): up, empty, 66% on Sn, 30% on O", "3.90: up, empty, 69% on Sn, 31% on O", "1.48: down, empty, 56% on In, 27% on O, 17% on Sn", "3.32: down, empty, 70% on Sn, 29% on O", "3.57: down, empty, 59% on Sn, 30% on O, 11% on In", "3.82: down, empty, 70% on Sn, 29% on O", "3.91 (×3): down, empty, 68% on Sn, 31% on O"], "r²SCAN+rVV10 with spin–orbit coupling": ["0.82: empty", "2.60 (×2): empty", "2.66: empty", "2.88: empty", "3.17 (×2): empty", "3.24 (×2): empty", "3.28 (×3): empty", "3.31: empty"]}, "charge_correction_eV": 2.94, "nearest_atoms": ["In -0.08 -0.94 1.10", "O 1.65 -0.78 -0.11", "O -1.78 -0.54 -0.11", "O -0.19 -2.85 0.18", "O -1.37 2.61 -0.16", "Sn 0.18 2.80 1.23", "O 1.81 2.39 -0.06", "Sn 2.11 0.82 -1.42", "Sn -2.01 1.08 -1.45", "Sn 1.74 -2.85 -1.14"]}, {"charge": 1, "method": "HSE06", "net_spin_μB": 0, "structure": "One In lies 0.31 Å outwards and 0.12 Å sideways from a site of Sn, with 3 O at 2.33, 2.41 and 2.48 Å. A site of O is empty, and around it Sn–Sn is 3.86, 3.90 and 4.08 Å, against 3.54 and 3.78 Å in the perfect sheet. The two sites are 2.22 Å apart.", "Bader_charges_e": ["In +0.76"], "one_electron_levels_in_the_gap_eV": {"HSE06": ["0.12: filled, 36% on In, 33% on O, 31% on Sn", "3.30: empty, 68% on Sn, 29% on O", "3.42: empty, 51% on Sn, 26% on O, 22% on In", "3.87: empty, 69% on Sn, 30% on O", "3.92: empty, 66% on Sn, 30% on O"], "r²SCAN+rVV10 with spin–orbit coupling": ["0.16 (×2): filled", "2.64 (×2): empty", "2.82 (×2): empty", "3.26 (×2): empty", "3.32 (×4): empty"]}, "charge_correction_eV": 0.74, "nearest_atoms": ["In -0.05 -0.99 1.42", "O -1.48 2.51 0.01", "O 1.70 2.37 0.08", "O 1.85 -0.85 -0.06", "O -0.11 -2.84 0.01", "Sn 0.09 2.81 1.37", "O -1.96 -0.73 -0.14", "Sn 2.05 0.84 -1.32", "Sn -2.02 0.98 -1.36"]}, {"charge": 0, "method": "HSE06", "net_spin_μB": 1, "structure": "One In lies 0.17 Å outwards and 0.17 Å sideways from a site of Sn, with 3 O at 2.38, 2.45 and 2.52 Å. A site of O is empty, and around it Sn–Sn is 3.59, 3.69 and 3.77 Å, against 3.54 and 3.78 Å in the perfect sheet. The two sites are 2.22 Å apart. The sheet bends by 0.2 Å across the cell.", "largest_moments_μB": ["Sn 0.40", "In 0.17", "Sn 0.10", "Sn 0.08"], "Bader_charges_e": ["In +0.65"], "one_electron_levels_in_the_gap_eV": {"HSE06": ["0.12: up, filled, 46% on Sn, 38% on O, 16% on In", "1.64: up, filled, 60% on Sn, 22% on O, 18% on In", "3.34: up, empty, 66% on Sn, 24% on O, 10% on In", "3.92: up, empty, 69% on Sn, 29% on O", "0.08: down, filled, 59% on Sn, 39% on O", "0.22: down, filled, 35% on In, 33% on O, 31% on Sn", "2.81: down, empty, 59% on Sn, 23% on O, 18% on In", "3.54: down, empty, 68% on Sn, 25% on O, 7% on In"], "r²SCAN+rVV10 with spin–orbit coupling": ["0.05 (×4): filled", "0.18: filled", "0.27: filled", "1.56: filled", "2.42: empty", "2.83: empty", "2.95: empty"]}, "nearest_atoms": ["In 0.08 -0.96 1.30", "O -1.87 -0.91 -0.06", "O -1.61 2.51 0.00", "Sn -1.84 0.83 -1.29", "Sn 1.84 0.85 -1.08", "Sn 0.03 2.82 1.31", "O 0.02 -2.98 -0.07", "O 2.11 -1.12 -0.19", "O 1.77 2.89 0.05"]}, {"charge": -1, "method": "HSE06", "net_spin_μB": 0, "structure": "One In lies 0.30 Å outwards and 0.19 Å sideways from a site of Sn, with 3 O at 2.35 and 2.43 (×2) Å. A site of O is empty, and around it Sn–Sn is 3.24, 3.34 and 3.52 Å, against 3.54 and 3.78 Å in the perfect sheet. The two sites are 2.22 Å apart.", "Bader_charges_e": ["In +0.69"], "one_electron_levels_in_the_gap_eV": {"HSE06": ["0.05: filled, 60% on Sn, 39% on O", "0.13: filled, 60% on Sn, 39% on O", "0.41: filled, 45% on In, 30% on O, 25% on Sn", "1.56: filled, 75% on Sn, 19% on O, 6% on In", "3.62: empty, 65% on Sn, 24% on O, 11% on In", "3.98: empty, 68% on Sn, 29% on O"], "r²SCAN+rVV10 with spin–orbit coupling": ["0.06 (×4): filled", "0.14 (×2): filled", "0.49 (×2): filled", "1.40 (×2): filled", "3.09 (×2): empty"]}, "charge_correction_eV": 0.73, "nearest_atoms": ["In 0.06 -0.87 1.53", "Sn -1.72 0.99 -1.11", "O -1.78 -0.78 0.07", "O 0.00 -2.93 0.24", "Sn 1.80 0.99 -1.05", "Sn 0.09 2.74 1.08", "O 1.93 -0.94 -0.03", "O -1.95 2.84 0.10", "O 2.10 3.04 0.03", "Sn -1.76 -2.74 -1.03", "Sn 1.75 -2.89 -1.02"], "next_states_found": [{"higher_by_eV": {"HSE06": 0.01}, "net_spin_μB": 0, "structure": "One In lies 0.25 Å outwards and 0.16 Å sideways from a site of Sn, with 3 O at 2.37, 2.42 and 2.52 Å. A site of O is empty, and around it Sn–Sn is 3.19, 3.32 and 3.41 Å, against 3.54 and 3.78 Å in the perfect sheet. The two sites are 2.21 Å apart. Of the host's atoms, these have drawn together: Sn–Sn from 3.54 to 3.19 Å. Of the host's atoms, these have drawn apart: O–Sn from 2.22 to 2.86 Å."}]}, {"charge": -2, "method": "HSE06", "net_spin_μB": 1, "structure": "One In lies 0.26 Å outwards and 0.16 Å sideways from a site of Sn, with 3 O at 2.33, 2.39 and 2.46 Å. A site of O is empty, and around it Sn–Sn is 3.08, 3.21 and 3.57 Å, against 3.54 and 3.78 Å in the perfect sheet. The two sites are 2.22 Å apart. Of the host's atoms, these have drawn together: Sn–Sn from 3.78 to 3.08 Å. Of the host's atoms, these have drawn apart: O–Sn from 2.22 to 3.01 Å, O–Sn from 2.22 to 3.28 Å and O–Sn from 2.22 to 3.36 Å. The sheet bends by 0.2 Å across the cell.", "largest_moments_μB": ["Sn 0.41", "Sn 0.24", "Sn 0.07"], "Bader_charges_e": ["In +0.72"], "one_electron_levels_in_the_gap_eV": {"HSE06": ["0.06 (×2): up, filled, 60% on Sn, 40% on O", "0.10: up, filled, 62% on Sn, 38% on O", "0.17: up, filled, 59% on Sn, 40% on O", "0.43: up, filled, 46% on In, 28% on O, 26% on Sn", "1.31: up, filled, 81% on Sn, 17% on O", "1.78: up, filled, 80% on Sn, 20% on O", "3.48: up, empty, 63% on Sn, 23% on O, 14% on In", "0.07 (×2): down, filled, 60% on Sn, 40% on O", "0.12: down, filled, 62% on Sn, 38% on O", "0.18: down, filled, 59% on Sn, 40% on O", "0.44: down, filled, 46% on In, 28% on O, 26% on Sn", "1.54: down, filled, 82% on Sn, 16% on O", "2.92: down, empty, 80% on Sn, 20% on O", "3.58: down, empty, 61% on Sn, 24% on O, 16% on In"], "r²SCAN+rVV10 with spin–orbit coupling": ["0.09 (×3): filled", "0.11: filled", "0.16 (×2): filled", "0.21 (×2): filled", "0.51 (×2): filled", "1.27: filled", "1.43: filled", "1.68: filled", "2.51: empty", "3.03: empty", "3.12: empty"]}, "charge_correction_eV": 2.91, "nearest_atoms": ["In -0.06 -0.89 1.45", "Sn 1.17 0.92 -1.36", "Sn 0.06 2.64 1.11", "O -0.04 -2.81 0.13", "O 1.77 -0.72 -0.09", "Sn -1.91 0.86 -1.29", "O -2.06 -0.81 0.03", "O -2.28 2.69 -0.18", "O 2.08 3.30 0.83", "Sn 1.73 -2.64 -1.17", "Sn -1.81 -2.77 -1.11"], "next_states_found": [{"higher_by_eV": {"HSE06": 0.05}, "net_spin_μB": 1, "structure": "One O lies 0.78 Å along the normal and 0.58 Å sideways from a site of O, with 3 Sn at 2.09 (×2) and 2.15 Å. From it, that site's other neighbours are 1 Sn at 3.39 Å. One In lies 0.28 Å outwards and 0.14 Å sideways from a site of Sn, with 3 O at 2.34 and 2.42 (×2) Å. A site of O is empty, and around it Sn–Sn is 3.12, 3.20 and 3.58 Å, against 3.54 and 3.78 Å in the perfect sheet. Of the host's atoms, these have drawn together: Sn–Sn from 3.78 to 3.12 Å. Of the host's atoms, these have drawn apart: O–Sn from 2.22 to 3.35 Å."}]}], "lowest_neutral_shapes_of_the_search": [{"method": "r²SCAN+rVV10, roughly, in the small cell", "above_the_lowest_eV": 0.0, "net_spin_μB": 1, "structure": "One In lies 0.09 Å sideways from a site of Sn, with 3 O at 2.39 Å and 1 Sn at 3.47 Å. A site of O is empty, and around it O–Sn is 2.12 (×2), 2.17 (×2) and 2.19 (×2) Å, against 2.21 Å in the perfect sheet. The two sites are 2.21 Å apart. The sheet bends by 0.2 Å across the cell."}, {"method": "r²SCAN+rVV10, roughly, in the small cell", "above_the_lowest_eV": 1.59, "net_spin_μB": 1, "structure": "One Sn lies 1.06 Å inwards and 0.56 Å sideways from a site of Sn, with 3 O at 2.08, 2.11 and 2.22 Å, 2 Sn at 2.97 and 3.15 Å and 1 In at 3.06 Å. One In lies 0.09 Å inwards and 0.40 Å sideways from a site of Sn, with 3 O at 2.22 (×2) and 2.29 Å and 1 Sn at 3.06 Å. A site of O is empty, and around it O–Sn is 2.12 (×2), 2.15 and 3.81 Å, against 2.21 Å in the perfect sheet. Of the host's atoms, these have drawn apart: O–Sn from 2.21 to 3.46 Å and O–Sn from 2.21 to 3.81 Å. The sheet bends by 0.3 Å across the cell."}], "run_times": ["r²SCAN+rVV10 single point in our DFT code (64 atoms): 26 s on 4 vCPUs (AMD EPYC).", "r²SCAN+rVV10 rough relaxations of the search, up to eight in turn, in our DFT code, 14 runs (63 atoms): 133 to 2,165 s each on 4 vCPUs (AMD EPYC 9755).", "relaxations with a learned potential, and not DFT (63 atoms): 13 s on one shared H100.", "r²SCAN+rVV10 single point in our DFT code, 7 runs (99 to 100 atoms): 32 to 143 s each on 16 vCPUs (AMD EPYC, AMD EPYC 9755, Intel Xeon 6975P-C).", "r²SCAN+rVV10 relaxation in our DFT code, 8 runs (99 atoms): 111 to 584 s each on 16 vCPUs (AMD EPYC 9755).", "HSE06 single point in our DFT code (100 atoms): 16 s on one H200.", "HSE06 relaxation in our DFT code, 18 runs (99 atoms): 12 to 64 s each on one H100.", "HSE06 search for a lower electronic state in our DFT code, 7 runs (99 atoms): 29 to 46 s each on one H100.", "r²SCAN+rVV10 search for a lower electronic state in our DFT code, 6 runs (99 atoms): 183 to 352 s each on 16 vCPUs (AMD EPYC 9755).", "screened hybrid single point in our DFT code (100 atoms): 31 s on one H200.", "screened hybrid single point with a search for a lower electronic state in our DFT code, 5 runs (99 atoms): 39 to 112 s each on one H100.", "rev-vdW-DF2 single point in our DFT code (100 atoms): 28 s on 16 vCPUs (AMD EPYC).", "rev-vdW-DF2 relaxation with a search for a lower electronic state in our DFT code, 5 runs (99 atoms): 128 to 390 s each on 16 vCPUs (AMD EPYC 9755).", "r²SCAN+rVV10 spin–orbit single point in our DFT code (100 atoms): 14 s on one H100.", "r²SCAN+rVV10 spin–orbit single point with a search for a lower electronic state in our DFT code, 5 runs (99 atoms): 12 to 27 s each on one H100."]}